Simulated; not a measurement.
{"formula": "ZnGa2O4", "space_group": "Imma", "property": "point defect", "of": {"defect": "Zn vacancy"}, "method": {"name": "r²SCAN supercell at one k-point, searched from several starting structures in PBEsol, corrected for its size, and set against HSE06's band edges", "program": "VASP 6.6.1, with our DFT code for the band edges and the permittivity, and pydefect 0.10.1 for the correction", "known_error": "This sort of defect wasn't checked systematically, but donors' levels deeper than 0.1 eV were 0.4 eV from measured ones on average, and anion vacancies' 0.6 eV, and localised holes were up to 0.8 eV too deep; formation energies were 0.5 eV off for Schottky and Frenkel pairs, nearly all in halides, and a like calculation of neutral oxygen vacancies was 0.8 eV off."}, "notes": ["Charges from +2 to −2 were calculated, in a supercell of 84 atoms whose images lie 10.2 Å apart. There, at one mean-value k-point, away from Γ, VASP relaxed 30 defect structures with PBEsol, and then, with r²SCAN, the best at each charge that the defect held. A relaxation stops, often at its first step in the second functional, once it is predicted to gain under 4 meV more in the first or 8 meV in the second, and that gain is counted. One that runs out of steps may have up to 50 meV left. The size correction (after Kumagai and Oba) uses a static permittivity of 10.8 to 11.9 by axis.", "At a charge of 0 or above, the vacancy's holes can bond the anions around it in many ways. So further starting structures brought those anions together, or moved one towards the empty site. The most promising new structures, if any, were also relaxed in r²SCAN, and count where it finds them clearly lower. A still lower one isn't ruled out.", "The remaining notes are on the crystal's structure and ground state.", "The gap of an oxide of Zn, Cd, In or tetravalent Sn in r²SCAN is often half the real one."], "caution": "Some of these results are doubtful; see the notes after them.", "structure": {"cell": {"a": 5.811, "b": 5.934, "c": 8.328}, "sites": [["Zn", "4c", 0.25, 0.25, 0.25], ["Ga", "4a", 0, 0, 0], ["Ga", "4e", 0, 0.25, 0.6347], ["O", "8h", 0, 0.005, 0.2354], ["O", "8i", 0.2352, 0.25, 0.9979]], "relaxed_in": "r²SCAN", "starting_structure": "a guess, made by putting other elements into another crystal's structure, and relaxing or resizing it with learned potentials"}, "values": {"host_band_gap_eV": 3.36, "stable_charges": [0, -1, -2], "further_charges_may_be_stable": true, "transition_levels": [{"charges": "0/-1", "above_valence_band_eV": null, "below_conduction_band_eV": null}, {"charges": "-1/-2", "above_valence_band_eV": 1.19, "below_conduction_band_eV": 2.18, "kind": "hole localised at the defect"}], "formation_energy_with_fermi_level_at_valence_band_top_eV": {"+2": 4.49, "+1": 5.32, "0": 4.36, "-1": 5.06, "-2": 6.25}, "formation_energy_with_fermi_level_in_mid_gap_eV": 2.88, "growth_for_these_energies": {"favours_the_defect": "most", "chemical_potentials_from_elements_at_0_K_eV": {"Zn": -2.17}, "in_equilibrium_with": ["O₂ gas at 1000 K and 1 bar", "solid ZnO from the Materials Project"]}, "opposite_growth": {"chemical_potentials_from_elements_at_0_K_eV": {"Zn": 0.0}, "in_equilibrium_with": ["elemental Zn"], "adds_to_formation_energy_eV": 2.17}, "unpaired_electrons": {"0": 0, "-1": 1, "-2": 0}, "capture_of_a_carrier": {"charge_before": -1, "captures": "electron", "zero_phonon_line_eV": 2.18, "relaxation_energy_eV": 0.92, "mean_phonon_energy_meV": 55, "huang_rhys_factor": 16.7, "classical_barrier_to_nonradiative_capture_eV": 0.43, "emission_peak_if_radiative_eV": 1.26, "emission_width_at_300_K_eV": 0.6}}, "ground_state": {"method": "r²SCAN", "program": "our DFT code", "energy_above_hull_meV_per_atom": 57, "magnetic_order": "none"}, "notes_on_the_results": {"notes": ["Aligned by the mean electrostatic potential, HSE06's valence-band top lies 0.99 eV below r²SCAN's, and its conduction-band bottom 0.32 eV above r²SCAN's, whose gap is 2.06 eV with the supercell's settings. Unless it is said below, a deep level stays put while those edges move, so its depth changes by that edge's shift.", "The level (0/−1) isn't settled, since if the localised hole comes out too deep, it comes out too near the valence band. The crossing (0/−2) doesn't depend on that, and lies 0.94 eV above the valence-band top. At the level (−1/−2) the hole is localised on a single O (one with 2 Ga and 1 Zn neighbours). Its energy is taken from the orbital that it empties, in the distorted cell with that orbital filled, since r²SCAN would spread it out, and moves with the valence-band top from r²SCAN to HSE06. No positive state was found to be stable in the gap (though the crossing (+2/0) lies only 0.06 eV inside the valence band).", "At a charge of −2, its 6 nearest O (at first 2.06 to 2.10 Å away) move about 0.1 Å outwards. At a charge of 0, its 6 nearest O (at first 2.06 to 2.10 Å away) move by up to 0.1 Å outwards and 0.3 Å inwards, and two O have formed a bond of 1.51 Å. At a charge of −1 the defect has the localised hole. 68% of its orbital is on one O, with 6% on another O nearby. The first O's 2 bonds to Ga, of 1.80 to 1.90 Å, lengthen by between 0.10 and 0.13 Å, and its bond to Zn, of 1.97 Å, lengthens by 0.09 Å.", "At a charge of +2 it or the atoms near it can rearrange, but the best such structure that was found misses being stable by 0.12 eV where it comes nearest: one O atom nearby moves 1.7 Å, into the empty site, and then has 2 O at 1.43 to 1.59 Å.", "These energies put the crystal 3 meV per atom above its competing phases of other formulas, which is within the functional's error, so it is taken as level with them, which narrows the chemical potentials' range or fixes them.", "At a charge of −1 the defect can capture an electron from the conduction-band bottom, which frees 2.18 eV. The atoms then move, by 1.8 amu^½ Å in mass-weighted distance, and give 0.92 eV to phonons, so the emission peaks at 1.26 eV. Of that relaxation, 0.33 eV is the correction for the cell's size, mostly for the ions' polarisation beyond it. The motion and its forces are only those within the cell. By the forces that set off that motion, the phonons' mean energy is 55 meV, and so the Huang–Rhys factor is 17. That makes the band 0.53 eV wide at half its height in the cold, and 0.60 eV at 300 K. The two states' parabolas cross 0.43 eV up, which is the classical barrier to capture without light. Any error in HSE06's gap passes into these energies. Stiff modes rule the phonons' mean energy, so the Huang–Rhys factor is a lower bound. In our tests in GaN, this method's emission peaks were 0.15 to 0.9 eV too low.", "With the Fermi level at the valence-band top, Ga on Zn's site and a distant vacancy of Ga together cost 3.4 eV less, so there this vacancy may turn into such a pair. By this method a hole also traps itself in the perfect crystal, by 0.33 eV, so no more than the rest of its depth binds it to the defect.", "These numbers aren't settled, and are only for information. Counted from the valence-band top, the runs put the level (0/−1) at 0.70 eV.", "O₂ is taken as no richer than at 1000 K and 1 bar, and all else is at 0 K. With the Fermi level less than 0.24 eV below the conduction-band bottom its energy is below zero, so it would form until it had pushed the Fermi level back.", "The charge −1 is stable by only 0.24 eV, which is within this method's error, so it may not be stable at all. Only the nearest neighbours are listed, so longer bonds may be left out. HSE06 often makes so wide a gap too narrow, by a few tenths of an eV or, in the widest, by over 2 eV, so levels may lie further from one edge or both than is given, and one just inside the true gap may be missed. The edges' error also passes into the formation energies of charged states, and of those with a shallow or localised carrier.", "The remaining notes are on the crystal's structure and ground state.", "The crystal lies 57 meV per atom above another structure of this formula, one from the Materials Project in space group Fd-3m."]}, "run_times": {"this_property": ["Our DFT code, r²SCAN single point (14 atoms, 4×4×4 k-mesh): 8 s on 4 vCPUs (AMD EPYC).", "Our DFT code, HSE06 single point (14 atoms, 4×4×4 k-mesh): 16 s on 16 vCPUs (AMD EPYC).", "Our DFT code, r²SCAN single point with band energies (14 atoms, 5×5×5 k-mesh, bands at 4 k-points): 12 s on 4 vCPUs (AMD EPYC).", "Our DFT code, r²SCAN DFPT Γ-point phonons, permittivity and Born charges with their ground state (14 atoms, 5×5×5 k-mesh, further k-points of its own for the field's response): 43 s on 16 vCPUs (AMD EPYC).", "pydefect, finite-size charge corrections, 31 runs: 2 to 4 s each on 4 vCPUs, summing to 81 s.", "Its runs, timed or not, include those on the perfect crystal, and any on an element, but not those behind its hull of competing phases."]}}